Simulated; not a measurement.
{"formula": "Lu2Si2O7", "space_group": "C2/m", "property": "point defect", "of": {"defect": "interstitial O"}, "method": {"name": "HSE06 supercell at one k-point, with the atoms relaxed from where r²SCAN left them after a search in PBEsol, and corrected for its size, with r²SCAN's changes of energy in a larger supercell of 132 atoms", "program": "VASP 6.6.1, with our DFT code for the band gap and the permittivities, and pydefect 0.10.1 for the correction", "known_error": "This sort of defect wasn't checked systematically, but donors' levels deeper than 0.1 eV were 0.3 eV from measured ones on average, and anion vacancies' 0.5 eV; those tests had no larger supercell and no relaxation in the hybrid."}, "notes": ["Charges from +2 to −2 were calculated, in a supercell of 66 atoms whose images lie 9.5 Å apart. There, at one mean-value k-point, away from Γ, VASP relaxed 36 defect structures with PBEsol, and then, with r²SCAN, the best at each charge that the defect held. A relaxation stops, often at its first step in the second functional, once it is predicted to gain under 4 meV more in the first or 8 meV in the second, and that gain is counted. One that runs out of steps may have up to 50 meV left. The size correction (after Kumagai and Oba) uses a static permittivity of 7.8 to 9.3 by axis.", "Each charge's spin was chosen in PBEsol, at a k-point that splits degenerate levels, so a higher one may be the true one. Only its likeliest places were calculated, so a lower one may have been missed. Only the nearest neighbours are listed, so longer bonds may be left out.", "The remaining notes are on the crystal's structure and ground state.", "The gap in r²SCAN is typically 20 to 30% too narrow, by our tests."], "caution": "Some of these results are doubtful; see the notes after them.", "structure": {"cell": {"a": 6.758, "b": 8.831, "c": 4.727, "beta": 102.09}, "sites": [["Lu", "4g", 0, 0.3076, 0], ["Si", "4i", 0.22, 0, 0.4113], ["O", "2c", 0, 0, 0.5], ["O", "4i", 0.3846, 0, 0.7153], ["O", "8j", 0.2362, 0.1515, 0.2197]], "relaxed_in": "r²SCAN", "starting_structure": "a measured one from the Crystallography Open Database"}, "values": {"host_band_gap_eV": 6.54, "stable_charges": [2, 1, 0, -2], "transition_levels": [{"charges": "+2/+1", "above_valence_band_eV": 0.1, "below_conduction_band_eV": 6.44}, {"charges": "+1/0", "above_valence_band_eV": 1.37, "below_conduction_band_eV": 5.16}, {"charges": "0/-2", "above_valence_band_eV": 2.73, "below_conduction_band_eV": 3.81}]}, "ground_state": {"method": "r²SCAN", "program": "our DFT code", "energy_above_hull_meV_per_atom": 0, "magnetic_order": "none"}, "notes_on_the_results": {"notes": ["VASP then relaxed the perfect cell and five of the defect's structures in HSE06, on the same lattice. The perfect cell's atoms moved by up to 0.01 Å, which gained 0.01 eV, and the defect's structures were given the same moves beforehand. The valence-band top is the perfect cell's highest level, moved by r²SCAN's step from its k-point to the true top, and the gap of 6.5 eV is HSE06's by our DFT code.", "With r²SCAN, VASP also relaxed the states that are stable or nearly so in a larger supercell, of 132 atoms whose images lie 12.6 Å apart, and corrected them likewise. That changed their energies by +0.13 eV at +2, 0.00 eV at +1, −0.04 eV at 0, −0.04 eV at −1 and −0.04 eV at −2. HSE06 wasn't run in that cell, and its energies at those charges are given the same changes. A still larger cell might move a level by up to as much again, either way.", "As the Fermi level rises through the gap, the defect's charge goes from +2 to +1, then 0, then −2. (+2/+1) lies 0.10 eV above the valence-band top and 6.44 eV below the conduction-band bottom. (+1/0) lies 1.37 eV above the valence-band top and 5.16 eV below the conduction-band bottom. (0/−2) lies 2.73 eV above the valence-band top and 3.81 eV below the conduction-band bottom. It takes more than one electron at once (negative U), and there the charge −1 lies 0.25 eV higher.", "Counting from the valence-band top, the study from r²SCAN's energies, in the same gap, has (+2/+1) at 0.35 eV; (+1/0) at 1.18 eV; (0/−2) at 2.61 eV.", "At a charge of −2, it has 2 Si at 1.75 to 1.83 Å and 1 Lu at 2.47 Å, and one O atom has moved 1.1 Å away from it. At a charge of 0, it has 1 O at 1.47 Å. At a charge of +1, with one unpaired electron and 95% of the atoms' spin on two O, it has 1 O at 1.31 Å. At a charge of +2, it has 1 O at 1.23 Å, and 2 Si atoms have moved 0.8 Å away from it.", "The defect's own relaxation in HSE06 gained 0.10 eV at +2, 0.03 eV at +1, 0.05 eV at 0, 0.01 eV at −1 and 0.03 eV at −2.", "The following capture's numbers are only for information, and aren't settled, since one of its two states isn't counted as stable. At a charge of 0 the defect can capture an electron from the conduction-band bottom, which frees 3.56 eV. The atoms then rearrange, by 13.7 amu^½ Å in mass-weighted distance, and give 4.55 eV to phonons, which is more than that, so it gives off no light. Of that relaxation, 0.37 eV is the correction for the cell's size, mostly for the ions' polarisation beyond it. The motion and its forces are only those within the cell. An atom moves by 1.5 Å or more, so that distance is too long if a like site lies nearer. By the forces that set off that motion, the phonons' mean energy is 66 meV, and so the Huang–Rhys factor is 69. The two states' parabolas cross 0.05 eV up, which is the classical barrier to capture without light. Any error in HSE06's gap passes into these energies. This capture is at the level (0/−1), 2.98 eV above the valence-band top and 3.56 eV below the conduction-band bottom. That isn't among the levels above, since the state at a charge of −1 misses being stable by 0.25 eV where it comes nearest. In that state, with one unpaired electron and 89% of the atoms' spin on two O, it has 2 Si at 1.78 to 2.62 Å, 1 O at 2.07 Å and 2 Lu at 2.38 to 2.64 Å, and one O atom has moved 0.8 Å away from it.", "That near the valence-band top, and at so high a charge, (+2/+1) may not lie in the gap at all, given the error of the correction for the cell's size.", "In the study in r²SCAN, the last hole at a charge of +2 is bound hardly more deeply, if at all, than one that traps itself in the perfect crystal, which gains 0.83 eV with its self-interaction avoided. So it may belong or pass to the host, and that charge may not be stable. HSE06 often makes so wide a gap too narrow, by a few tenths of an eV or, in the widest, by over 2 eV, so levels may lie further from one edge or both than is given, and one just inside the true gap may be missed."]}, "run_times": {"this_property": ["Our DFT code, r²SCAN single point (11 atoms, 75 k-points): 6 s on 4 vCPUs (Intel Xeon 6975P-C).", "Our DFT code, HSE06 single point with band energies (11 atoms, 36 k-points, bands at 4 k-points): 41 s on 16 vCPUs (AMD EPYC).", "Our DFT code, r²SCAN single point with band energies (11 atoms, 144 k-points, bands at 4 k-points): 12 s on 4 vCPUs (AMD EPYC).", "Our DFT code, r²SCAN DFPT Γ-point phonons, permittivity and Born charges with their ground state (11 atoms, 75 k-points, further k-points of its own for the field's response): 27 s on 16 vCPUs (AMD EPYC).", "pydefect, finite-size charge corrections, 39 runs: 2 to 3 s each on 4 vCPUs, summing to 92 s.", "Its runs, timed or not, include those on the perfect crystal, and the semilocal search for the defect's structures."]}}